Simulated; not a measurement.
{"reaction": "[Sn(C₂H₃O₂)(H₂O)₃]⁺ + C₂H₃O₂⁻ ⇌ [Sn(C₂H₃O₂)₂(H₂O)₂] + H₂O", "what": "Binding of C₂H₃O₂⁻, to give Sn(II) with 2 × acetate, at a net charge of 0", "ligand": {"name": "acetate", "as_a_neutral_molecule": "C₂H₄O₂", "SMILES_without_its_movable_protons,_and_with_its_donors_numbered": "[O-:1]C(C)=[O:2]"}, "about": "An equilibrium in water at 25 °C and infinite dilution, of the sort that decides what wet etches, cleans and polishes dissolve and keep in solution. A complex here has one central atom, and is given in its lowest form found, with whatever number of bound waters that has. Ions and ligands are crossed to fill series, so many of these species would really precipitate, polymerise or react further, or form too slowly to be seen, and none of that is considered.", "series": ["Binding of C₂H₃O₂⁻, to give M(II) with 2 × acetate, at a net charge of 0", "Binding of L, with a charge of −1, to give Sn(II) with 2 × L, at a net charge of 0", "Binding of C₂H₃O₂⁻, to give Sn(II) with n × acetate, at a net charge of +2 − n"], "method": {"solvent": "There are two models of the water, both inside a continuum. The fuller one gives each solute 12 explicit outer waters, beyond any that are bound to its centre. The other has no outer waters. The continuum has no hydrogen bonds, and hydrates small or highly charged ions too weakly, so without outer waters a reaction that neutralises charge is often too favourable by many powers of ten.", "structures": "The learned potential OrbMol-v2, with a cheap continuum and corrections from DFT, searched the number of bound waters, the donors, the protons' places, the shape and the conformation. The lowest forms were then relaxed in B3LYP-D4 by PySCF, in C-PCM water with SMD's radii, with def2-SVP on H to F, def2-TZVP on heavier atoms (less the main groups' f functions), and diffuse functions on N, chalcogens and halogens. They were ranked by their free energy in ωB97M-V, the main method, less 8 kJ/mol for each bound water, which is our estimate of its gain from outer waters. The lowest was given outer waters, as were any close second and any likely form with one or two more bound waters, which may last only among outer ones. The lowest of those was then taken, by that method and the potential's vibrations, or by DFT's own where those were in doubt. It's used in every method. The model with no outer waters uses the form from which that cluster was begun, which needn't be its own lowest. Except under its clusters, a species is described below as it is with no outer waters.", "outer_waters": "The learned potential searched about 250 arrangements of the outer waters on that form, and B3LYP-D4 relaxed the whole of the likeliest cluster in which the solute keeps its protons and ligands. Its vibrations are from one-sided differences of DFT's forces, less the potential's estimate of their anharmonic error. A solute X has the chemical potential of X(H₂O)₁₂, less that of (H₂O)₁₂ at a twelfth of the liquid's concentration. One minimum so stands for the liquid's many arrangements. Bound waters may come off as it relaxes, which leaves more than 12 outer ones, and those further ones are subtracted at water's own chemical potential. The solute's conformation isn't searched again among the waters, so it may keep an inner hydrogen bond that they would really open. A free ligand, or an ion with only water's ligands, usually has the mean of two or three independent searches. Any CCSD(T) value with outer waters is ωB97M-V's, plus what CCSD(T) changes in the reaction without them, in which each proton is for this counted as H₃O⁺ less H₂O. There is none if a species has another form among the waters.", "free_energies": "All methods share the terms for nuclear motion: a rigid rotor with B3LYP-D4's unscaled harmonic vibrations, from differences of its forces, with Grimme's free-rotor entropy for modes under about 100 cm⁻¹. Small imaginary wavenumbers, which waters' nearly free turns often give, count as real. The terms include the spin's multiplicity and the symmetry number, which for a complex and its clusters is that of its donors on the nearest ideal polyhedron, halved if it's chiral and its ligand isn't. A linear complex has the whole molecule's, if that is larger. Other forms, conformers and orbital degeneracy aren't counted. Solutes are at 1 mol/L, and water is the pure liquid.", "energies": "Final energies are single points by PySCF, in the def2-TZVPD basis with density fitting, in SMD's continuum of water at 25 °C, with SMD18's radii for Br and I and at least 2 Å for each metal. Elements past Kr have def2's scalar-relativistic core potentials, and there is no other relativity, no spin–orbit coupling and no counterpoise correction. The second continuum is C-PCM, with 1.2 times the van der Waals radii (1.32 Å for H, and at least 2.4 Å for metals) and no surface tensions. The values in a vacuum are on the same structures. There most ions with two or more negative charges don't bind their last electrons, which only the basis holds in. CCSD(T) is a composite estimate of its basis limit in a vacuum, with ωB97M-V's solvation energy added: Hartree–Fock in quadruple zeta, MP2's correlation extrapolated from triple and quadruple zeta (both by PySCF), and Psi4's DLPNO-CCSD(T) less its local MP2 in triple zeta, with its normal cut-offs, but for a tight one on pairs and looser ones on triples. The bases are jun-cc-pV(n+d)Z for H, B to F and Al to Cl, cc-pwCVnZ for the d block, and aug-cc-pwCVnZ less its highest diffuse shell for the heavier p block, with core potentials from Cu on. The d block's outer cores and the heavier p block's d shells are correlated, and other cores are frozen. On 14 small reactions of ours, the local approximation was 0.014 eV (0.6% of their mean size) from canonical CCSD(T) on average, and at most 0.04 eV (3%), and bound every complex a little too weakly.", "water": "With outer waters, a water molecule's chemical potential is the step from (H₂O)₁₂ to (H₂O)₁₃, by the means of about 16 searches of each. Without them, it's that of one molecule in the continuum, at 55.34 mol/L.", "properties": "Charges, spins and Wiberg's bond orders are of ωB97M-V's orbitals in SMD, in intrinsic atomic orbitals that are built on the free atoms' Hartree–Fock orbitals. The frontier levels are that calculation's too, where the lowest empty one is often a diffuse state, and the dipole is about the centre of mass.", "tests": "Of 464 species that were searched again with twice the starts, 13 came out over 14 kJ/mol lower with outer waters, which is 2.5 powers of ten in a constant, and 13 as much higher. The largest fall was 25 kJ/mol. Of 925 searches of outer waters on ions that had several, 1 ended over 25 kJ/mol above their middle one, or the lower of two. Such a stray is left out, but wouldn't be noticed in a complex with a ligand, which nearly always has only one. In 189 reactions with no outer waters, ωB97M-V/def2-QZVPPD was 2.9 kJ/mol from the main method on average (4.2% of their free energies' mean size). In 189 reactions with no outer waters, ωB97M-V by Psi4 was 0.9 kJ/mol from the main method on average (1.3% of their free energies' mean size).", "runs": "The runs below include those on rival forms, whose warnings needn't apply to the forms that are used."}, "results": [{"model": "with 12 outer waters", "equation": "[Sn(C₂H₃O₂)(H₂O)₃]⁺ + C₂H₃O₂⁻ ⇌ [Sn(C₂H₃O₂)₂(H₂O)₂] + H₂O", "known_error": "Against 553 binding constants that were measured, or follow from measured constants, ωB97M-V's values with 12 outer waters were 2.5 powers of ten off on average (50% of their mean size), with a mean error of +1.8. The other methods' average misses were: PBE0-D3(BJ) 3.3, r²SCAN-D4 2.9, CCSD(T) 2.5 (on 131). Between like-charged cases that differ only in the ion or the ligand, the 2741 changes were off by 67% of their measured mean size, and 92% of the 1754 of a power of ten or more had the right sign. Within one oxidation state, the 2708 changes were off by 67% of their measured mean size, and 92% of the 1736 of a power of ten or more had the right sign. The check of ωB97M-V, whose marks were 2 powers of ten, 50% and 85%, was missed. For the 270 with a ligand that we class, like this one, as binding by one donor, the mean error was +0.3, with a standard deviation of 1.9. For the 47 with this case's charges, the mean error was +0.0, with a standard deviation of 2.1. For the 15 with this ion, the mean error was +0.1, with a standard deviation of 3.9. For the 17 with this ligand, the mean error was +0.6, with a standard deviation of 1.3.", "scatter": "Independent searches of one solute's outer waters scatter by about 6 kJ/mol, which here is a standard deviation of about 1.5 in the value.", "log₁₀ K of binding": {"ωB97M-V": 3.5, "PBE0-D3(BJ)": 2.5, "r²SCAN-D4": 1.9}, "agreement": "The 3 methods agree in sign, and span 1.6, or 46% of ωB97M-V's value. They share the structures and the model of the water, whose errors aren't in that spread."}, {"model": "with no outer waters", "equation": "[Sn(C₂H₄O₂)(OH)(H₂O)₂]⁺ + C₂H₃O₂⁻ ⇌ [Sn(C₂H₃O₂)₂(H₂O)₂] + H₂O", "known_error": "Against 553 binding constants that were measured, or follow from measured constants, ωB97M-V's values with no outer waters were 9.3 powers of ten off on average (185% of their mean size), with a mean error of +9.3. The other methods' average misses were: PBE0-D3(BJ) 10.0, r²SCAN-D4 10.1, LC-ωPBE-D3(BJ) 10.4, CCSD(T) 9.1 (on 188). Between like-charged cases that differ only in the ion or the ligand, the 2741 changes were off by 121% of their measured mean size, and 93% of the 1754 of a power of ten or more had the right sign. Within one oxidation state, the 2708 changes were off by 120% of their measured mean size, and 93% of the 1736 of a power of ten or more had the right sign. The check of ωB97M-V, whose marks were 2 powers of ten, 50% and 85%, was missed. For the 270 with a ligand that we class, like this one, as binding by one donor, the mean error was +6.9, with a standard deviation of 5.1. For the 47 with this case's charges, the mean error was +7.4, with a standard deviation of 4.2. For the 15 with this ion, the mean error was +10.8, with a standard deviation of 7.8. For the 17 with this ligand, the mean error was +5.8, with a standard deviation of 2.4.", "log₁₀ K of binding": {"ωB97M-V": 9.1, "PBE0-D3(BJ)": 8.6, "r²SCAN-D4": 9.1, "LC-ωPBE-D3(BJ)": 8.7, "CCSD(T)": 10.0}, "agreement": "The 5 methods agree in sign, and span 1.4, or 15% of ωB97M-V's value. They share the structures and the model of the water, whose errors aren't in that spread.", "in_another_continuum": {"ωB97M-V in C-PCM": 14.3}}], "free_energy's_parts_kJ_per_mol": {"ωB97M-V energy in a vacuum": -564.3, "ωB97M-V SMD solvation": 490.3, "B3LYP-D4 nuclear motion, with spin and symmetry": 22.2, "total with no outer waters": -51.8, "ωB97M-V change to the model with outer waters": 31.9, "total with 12 outer waters": -19.9}, "species": [{"species": "[Sn(C₂H₄O₂)(OH)(H₂O)₂]⁺", "spin": "singlet", "coordination_number": 4, "shape": "distorted seesaw", "bonds_to_the_centre": [{"donor": "carboxyl O of C₂H₄O₂", "B3LYP-D4_lengths_Å": [2.457], "ωB97M-V_bond_orders": [0.27]}, {"donor": "OH", "B3LYP-D4_lengths_Å": [2.11], "ωB97M-V_bond_orders": [0.58]}, {"donor": "H₂O", "B3LYP-D4_lengths_Å": [2.371, 2.494], "ωB97M-V_bond_orders": [0.31, 0.24]}], "ωB97M-V_charges_e": {"Sn": 1.19, "C₂H₄O₂": -0.01, "OH": -0.48, "H₂O, on average": 0.15}, "the_ligands'_movable_protons_are_on": {"carboxyl O": 1}, "most_positive_proton": {"on": "O", "ωB97M-V_charge_e": 0.436, "B3LYP-D4_bond_length_Å": 0.973}, "ωB97M-V_levels_eV": {"highest filled": -9.893, "lowest empty": 0.54}, "ωB97M-V_dipole_D": 9.78, "ωB97M-V_SMD_solvation_energy_kJ_per_mol": -317.1, "CCSD_T1_diagnostic": 0.0144, "B3LYP-D4_zero_point_energy_kJ_per_mol": 320.3, "symmetry_number": 0.5, "searched": {"relaxations by the learned potential": 176, "constitutions ranked by DFT": 17, "forms that DFT began to relax": 9}, "other_forms": [{"form": "[Sn(C₂H₃O₂)(H₂O)₃]⁺", "spin": "singlet", "shape": "square pyramidal", "donors": {"carboxyl O of C₂H₃O₂": 2, "H₂O": 3}, "free_energy_above_it_with_no_outer_waters_kJ_per_mol": {"ωB97M-V": -13.5, "PBE0-D3(BJ)": -8.0, "r²SCAN-D4": -9.5, "LC-ωPBE-D3(BJ)": -9.5}}, {"form": "[Sn(C₂H₃O₂)(H₂O)₂]⁺", "spin": "singlet", "shape": "pyramidal, with the ion at the apex", "donors": {"carboxyl O of C₂H₃O₂": 2, "H₂O": 2}, "free_energy_above_it_with_no_outer_waters_kJ_per_mol": {"ωB97M-V": -12.5, "PBE0-D3(BJ)": -7.9, "r²SCAN-D4": -6.9, "LC-ωPBE-D3(BJ)": -11.2}}], "its_clusters_with_outer_waters": [{"its_form_in_this_cluster": {"form": "[Sn(C₂H₃O₂)(H₂O)₃]⁺", "spin": "singlet", "shape": "seesaw", "donors": {"carboxyl O of C₂H₃O₂": 1, "H₂O": 3}}, "hydrogen_bonds_given_to_the_outer_waters": 5, "hydrogen_bonds_taken_from_them": 5, "ωB97M-V_charge_on_them_e": 0.18, "B3LYP-D4_bonds_to_the_centre_Å": {"carboxyl O of C₂H₃O₂": [2.352], "H₂O": [2.233, 2.259, 2.591]}, "ωB97M-V_chemical_potential_less_that_with_no_outer_waters_kJ_per_mol": -14.5}]}, {"species": "C₂H₃O₂⁻", "spin": "singlet", "ωB97M-V_most_negative_donor's_charge_e": -0.8, "ωB97M-V_levels_eV": {"highest filled": -9.431, "lowest empty": 1.207}, "ωB97M-V_dipole_D": 5.56, "ωB97M-V_SMD_solvation_energy_kJ_per_mol": -301.2, "CCSD_T1_diagnostic": 0.0168, "B3LYP-D4_zero_point_energy_kJ_per_mol": 126.5, "symmetry_number": 1, "searched": {"relaxations by the learned potential": 132, "constitutions ranked by DFT": 1, "forms that DFT began to relax": 1}, "its_clusters_with_outer_waters": [{"hydrogen_bonds_given_to_the_outer_waters": 0, "hydrogen_bonds_taken_from_them": 5, "ωB97M-V_charge_on_them_e": -0.38, "ωB97M-V_chemical_potential_less_that_with_no_outer_waters_kJ_per_mol": -10.3}, {"hydrogen_bonds_given_to_the_outer_waters": 0, "hydrogen_bonds_taken_from_them": 6, "ωB97M-V_charge_on_them_e": -0.39, "ωB97M-V_chemical_potential_less_that_with_no_outer_waters_kJ_per_mol": -15.6}, {"hydrogen_bonds_given_to_the_outer_waters": 0, "hydrogen_bonds_taken_from_them": 5, "ωB97M-V_charge_on_them_e": -0.39, "ωB97M-V_chemical_potential_less_that_with_no_outer_waters_kJ_per_mol": -14.6}]}, {"species": "[Sn(C₂H₃O₂)₂(H₂O)₂]", "spin": "singlet", "coordination_number": 4, "shape": "distorted seesaw", "opposite_each_other": ["H₂O and H₂O"], "bonds_to_the_centre": [{"donor": "carboxyl O of C₂H₃O₂", "B3LYP-D4_lengths_Å": [2.198, 2.212], "ωB97M-V_bond_orders": [0.44, 0.44]}, {"donor": "H₂O", "B3LYP-D4_lengths_Å": [2.454, 2.601], "ωB97M-V_bond_orders": [0.28, 0.2]}], "ωB97M-V_charges_e": {"Sn": 1.12, "C₂H₃O₂, on average": -0.64, "H₂O, on average": 0.08}, "most_positive_proton": {"on": "O", "ωB97M-V_charge_e": 0.424, "B3LYP-D4_bond_length_Å": 0.971}, "ωB97M-V_levels_eV": {"highest filled": -9.391, "lowest empty": 0.759}, "ωB97M-V_dipole_D": 7.84, "ωB97M-V_SMD_solvation_energy_kJ_per_mol": -97.2, "CCSD_T1_diagnostic": 0.0158, "B3LYP-D4_zero_point_energy_kJ_per_mol": 389.0, "symmetry_number": 2, "searched": {"relaxations by the learned potential": 220, "constitutions ranked by DFT": 24, "forms that DFT began to relax": 9}, "other_forms": [{"form": "[Sn(C₂H₃O₂)₂(H₂O)]", "spin": "singlet", "shape": "seesaw", "donors": {"carboxyl O of C₂H₃O₂": 3, "H₂O": 1}, "free_energy_above_it_with_no_outer_waters_kJ_per_mol": {"ωB97M-V": -11.0, "PBE0-D3(BJ)": -11.9, "r²SCAN-D4": -9.8, "LC-ωPBE-D3(BJ)": -14.2}}, {"form": "[Sn(C₂H₃O₂)₂]", "spin": "singlet", "shape": "pyramidal, with the ion at the apex", "donors": {"carboxyl O of C₂H₃O₂": 4}, "free_energy_above_it_with_no_outer_waters_kJ_per_mol": {"ωB97M-V": -15.4, "PBE0-D3(BJ)": -13.1, "r²SCAN-D4": -11.3, "LC-ωPBE-D3(BJ)": -17.6}}], "B3LYP-D4_harmonic_wavenumbers_cm⁻¹": "27 32 37 45 56 61 69 77 84 97 130 140 143 176 181 213 247 262 366 435 439 494 507 576 616 618 656 675 913 949 993 1018 1022 1046 1048 1331 1335 1398 1404 1410 1413 1425 1425 1566 1572 1599 1610 3046 3046 3071 3128 3128 3165 3166 3746 3789 3826", "B3LYP-D4_atoms_Å": "Sn 0.000 0.000 0.000; O -1.414 1.243 -2.351; C -0.339 1.865 -2.292; C 0.005 2.971 -3.260; O 0.561 1.604 -1.394; H 0.187 3.901 -2.700; H 0.940 2.718 -3.785; H -0.801 3.126 -3.987; O 2.106 0.203 0.648; C 3.230 -0.026 0.057; C 4.462 0.388 0.825; O 3.330 -0.549 -1.074; H 4.461 -0.103 1.811; H 5.378 0.129 0.280; H 4.428 1.474 1.002; O 0.946 -1.302 -1.853; O -0.132 2.153 1.452; H 1.918 -1.114 -1.681; H 0.684 2.675 1.373; H 0.829 -2.257 -1.719; H -0.198 1.940 2.398", "forms_compared_with_outer_waters": {"about": "Each is from its own search, and as DFT left it. Their free energies are by ωB97M-V and the learned potential's vibrations, and are unsure by about 10 kJ/mol. ", "forms": [{"form": "[Sn(C₂H₃O₂)₂(H₂O)₂]", "spin": "singlet", "shape": "seesaw", "donors": {"carboxyl O of C₂H₃O₂": 2, "H₂O": 2}, "free_energy_kJ_per_mol": 0}, {"form": "[Sn(C₂H₃O₂)₂(H₂O)]", "spin": "singlet", "shape": "pyramidal, with the ion at the apex", "donors": {"carboxyl O of C₂H₃O₂": 3, "H₂O": 1}, "free_energy_kJ_per_mol": 11}]}, "its_clusters_with_outer_waters": [{"hydrogen_bonds_given_to_the_outer_waters": 3, "hydrogen_bonds_taken_from_them": 5, "ωB97M-V_charge_on_them_e": -0.04, "B3LYP-D4_bonds_to_the_centre_Å": {"carboxyl O of C₂H₃O₂": [2.213, 2.23], "H₂O": [2.363, 2.641]}, "ωB97M-V_chemical_potential_less_that_with_no_outer_waters_kJ_per_mol": -5.1}], "the_first_cluster's_B3LYP-D4_atoms_Å": "Sn 0.000 0.000 0.000; O -1.481 2.081 -1.761; C -0.381 2.619 -1.495; C -0.069 4.022 -1.938; O 0.519 2.015 -0.801; H -0.169 4.683 -1.062; H 0.969 4.094 -2.288; H -0.765 4.351 -2.718; O 2.042 0.115 0.845; C 3.189 -0.247 0.388; C 4.373 0.017 1.284; O 3.358 -0.763 -0.742; H 4.103 -0.115 2.341; H 5.220 -0.627 1.016; H 4.673 1.068 1.140; O 1.225 -0.431 -2.299; O -0.422 1.300 1.928; H 2.069 -0.716 -1.864; H -0.148 2.263 1.902; H 0.764 -1.220 -2.676; H -1.405 1.311 2.085; O -3.115 1.297 2.150; H -3.463 1.778 2.916; H -3.359 1.846 1.366; O -0.490 -2.237 -3.371; H -0.695 -3.006 -2.817; H -1.220 -1.592 -3.199; O 3.086 2.988 -0.533; H 2.187 2.604 -0.630; H 3.499 2.877 -1.421; O 2.214 5.196 0.738; H 2.637 4.454 0.231; H 2.887 5.488 1.372; O -3.520 2.844 -0.091; H -2.879 2.564 -0.784; H -4.375 2.941 -0.537; O 1.692 1.614 -4.035; H 1.744 1.237 -4.926; H 1.490 0.846 -3.443; O 0.101 3.918 2.016; H 0.855 4.360 1.559; H -0.713 4.343 1.657; O 4.120 2.437 -3.043; H 3.272 2.137 -3.456; H 4.616 1.608 -2.837; O -2.240 5.030 1.032; H -2.763 4.295 0.635; H -2.792 5.368 1.754; O 5.445 0.140 -2.278; H 4.755 -0.275 -1.708; H 5.603 -0.499 -2.989; O -2.388 -0.292 -2.940; H -3.105 -0.588 -2.358; H -2.023 0.507 -2.500; O 5.519 4.165 -4.656; H 5.753 3.676 -5.459; H 5.020 3.514 -4.104"}], "run_times": ["a search by a learned potential (OrbMol-v2, with a cheap continuum), with single points and forces by B3LYP-D4 in C-PCM water in PySCF (23 atoms): 449 s on 8 vCPUs (AMD EPYC).", "relaxation of the likeliest forms by B3LYP-D4 in C-PCM water, in PySCF, 2 runs (20 to 21 atoms): 482 to 577 s each on 8 vCPUs (AMD EPYC).", "a search by a learned potential (OrbMol-v2, with a cheap continuum), with single points by B3LYP-D4 in C-PCM water in PySCF, 2 runs (3 to 7 atoms): 18 to 34 s each on 8 vCPUs (AMD EPYC, Intel Xeon).", "relaxation of the likeliest forms by B3LYP-D4 in C-PCM water, in PySCF, 2 runs (3 to 7 atoms): 17 to 29 s each on 4 vCPUs (AMD EPYC).", "vibrations by B3LYP-D4 in C-PCM water, in PySCF, 2 runs (3 to 7 atoms): 5 to 31 s each on 4 vCPUs (AMD EPYC).", "def2-TZVPD single points in PySCF, in four functionals in SMD water, and in ωB97M-V also in C-PCM and a vacuum, 10 runs (3 to 21 atoms): 11 to 651 s each on 4 vCPUs (AMD EPYC).", "vibrations by B3LYP-D4 in C-PCM water, in PySCF, 6 runs (14 to 21 atoms): 150 to 460 s each on 16 vCPUs (AMD EPYC, Intel Xeon).", "a search of outer waters by a learned potential (OrbMol-v2, with a cheap continuum), 8 runs (43 to 60 atoms): 577 to 1,286 s each on 32 vCPUs (AMD EPYC, Intel Xeon).", "relaxation with outer waters by B3LYP-D4 in C-PCM water, in PySCF, 8 runs (43 to 60 atoms): 378 to 1,599 s each on 16 vCPUs (AMD EPYC).", "def2-TZVPD single points in PySCF, in three functionals in SMD water, 2 runs (53 atoms): 1,126 to 1,310 s each on 16 vCPUs (AMD EPYC, Intel Xeon).", "vibrations with outer waters by B3LYP-D4 in C-PCM water, in PySCF, 8 runs (43 to 57 atoms): 1,061 to 2,022 s each on 32 vCPUs (AMD EPYC, Intel Xeon).", "def2-TZVPD single points in PySCF, in three functionals in SMD water, 3 runs (43 atoms): 897 to 1,159 s each on 8 vCPUs (AMD EPYC).", "a search by a learned potential (OrbMol-v2, with a cheap continuum), with single points and forces by B3LYP-D4 in C-PCM water in PySCF (24 atoms): 464 s on 16 vCPUs (Intel Xeon).", "a search for forms with more bound waters by a learned potential (OrbMol-v2, with a cheap continuum), with single points by B3LYP-D4 in C-PCM water in PySCF (24 atoms): 83 s on 8 vCPUs (AMD EPYC).", "def2-TZVPD single points in PySCF, in three functionals in SMD water, 3 runs (54 to 60 atoms): 780 to 1,139 s each on 32 vCPUs (AMD EPYC, Intel Xeon)."]}